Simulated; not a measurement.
{"formula": "TiTa8", "space_group": "I4/mmm", "property": "relaxed structure and formation energy", "method": {"name": "r²SCAN", "program": "dft", "known_error": "On alloys and other crystals with few anions or none in our tests, it missed measured formation enthalpies by 0.05 eV per atom and volumes by 1.5% on average. Its competing phases and elements may have used any of our builds. Put on one zero, their energies agreed within 0.13 meV per atom in nine of ten, but about one magnetic run in fifty ended in another state."}, "notes": ["A learned potential took the relaxation's first steps, and DFT finished it. No distortion of lower symmetry was looked for, except any that an order of spins or orbitals brings, so the crystal may be unstable against one.", "The values with spin–orbit coupling rest on a further run, with no atom moved and the spins started along c. All the others leave it out.", "The hull is built from a list of measured and predicted phases of these elements, in the same method. Most of those were relaxed by a learned potential and then loosely by DFT, which in a few left the potential's cell as it was.", "In our tests the cohesive energies of 22 transition metals missed by 0.4 eV per atom on average, and a compound carries its elements' errors in proportion.", "The states at the Fermi level are averaged over about 0.1 eV.", "A label such as Ta1 counts that element's sites, in the structure's order.", "The formation energy is relative to ω-Ti (lower in r²SCAN than its usual form) and bcc Ta.", "Our list of phases has no other structure of this formula, so none was compared.", "r²SCAN can give a metal moments that are too large, or that the real one lacks, and can choose the wrong order."], "caution": "Some of these results are doubtful; see the notes after them.", "values": {"formation_energy_eV_per_atom": 0.029, "energy_above_hull_meV_per_atom": 38, "cohesive_energy_eV_per_atom": 7.56, "band_gap_eV": 0.0, "states_at_fermi_level_per_eV_per_atom": 1.42, "unenhanced_sommerfeld_coefficient_mJ_per_K2_per_mol_of_atoms": 3.34, "density_g_per_cm3": 15.38, "volume_Å3_per_atom": 17.94, "magnetic_order": "antiferromagnetic", "kind_of_order_is_decided_in_this_method": false, "net_moment_μB_per_formula_unit": 0.0, "formation_energy_with_spin_orbit_eV_per_atom": 0.025, "band_gap_with_spin_orbit_eV": 0.0, "states_at_fermi_level_with_spin_orbit_per_eV_per_atom": 1.45, "dimensions_of_bonding": 3, "is_polar": false, "nearest_neighbours_Å": {"Ta–Ta": 2.84, "Ti–Ta": 2.86}, "neighbours": {"Ti": "12 Ta (8 at 2.86 and 4 at 3.28 Å) and 2 Ti at 3.31 Å", "Ta1": "12 Ta (6 at 2.84 to 2.85 and 6 at 3.29 to 3.31 Å) and 2 Ti at 2.86 Å", "Ta2": "13 Ta (8 at 2.85 to 2.87 and 5 at 3.29 to 3.31 Å) and 1 Ti at 3.28 Å"}, "lowest_mixture_of_other_formulas": [{"formula": "Ta", "space_group": "P-42_1m", "share_of_atoms": 0.889, "formation_energy_eV_per_atom": -0.01, "lies_below_the_elements_reference": true, "structure_is_from": "the Materials Project"}, {"formula": "Ti", "share_of_atoms": 0.111}], "energy_above_that_mixture_meV_per_atom": 38}, "structure": {"cell": {"a": 9.873, "c": 3.312}, "sites": [["Ti", "2a", 0, 0, 0], ["Ta", "8h", 0.3328, 0.3328, 0], ["Ta", "8i", 0.3325, 0, 0]], "relaxed_in": "r²SCAN", "before_relaxation": {"source": "a calculated one from the Alexandria database", "space_group": "I4/mmm", "cell": {"a": 9.899, "c": 3.325}, "sites": [["Ti", "2a", 0, 0, 0], ["Ta", "8h", 0.3333, 0.3333, 0], ["Ta", "8i", 0.3318, 0, 0]]}}, "notes_on_the_results": {"notes": ["The relaxed crystal is itself among the listed phases, one from Alexandria.", "The magnetic order is undecided, since the lowest states are too close to rank with confidence."]}, "run_times": {"relaxation_and_ground_state": ["The learned potential PET-MAD, first guess at the structure, which DFT may not use (9 atoms): 17 s on 4 vCPUs (Intel Xeon).", "r²SCAN single point, 13 runs: from 6 s (9 atoms, 192 k-points, light settings) to 1.7 min (18 atoms, 324 k-points, spin-polarised) on 4 vCPUs, summing to 6.5 min.", "r²SCAN single point, 2 runs (spin-polarised, light settings): 5 s (9 atoms, 192 k-points) and 12 s (18 atoms, 96 k-points) on 16 vCPUs (AMD EPYC).", "r²SCAN relaxation, 4 runs (spin-polarised): from 31 s (9 atoms, 375 k-points, 5 steps) to 76 s (18 atoms, 120 k-points, 5 steps) on 4 vCPUs (Intel Xeon), summing to 3.2 min.", "r²SCAN relaxation, 3 runs: from 17 s (9 atoms, 375 k-points, spin-polarised, 5 steps) to 67 s (18 atoms, 324 k-points, spin-polarised, 4 steps) on 16 vCPUs, summing to 1.7 min.", "r²SCAN single point (18 atoms, 96 k-points, spin-polarised, light settings): 51 s on 16 vCPUs (AMD EPYC).", "r²SCAN single point with band energies (18 atoms, 324 k-points, bands at 224 k-points, spin-polarised): 65 s on 16 vCPUs (AMD EPYC).", "r²SCAN single point with density of states (18 atoms, 60 k-points, 480-point k-mesh for the density of states, spin-polarised): 4 s on one H100 GPU.", "r²SCAN+SOC single point with density of states (18 atoms, 60 k-points, 480-point k-mesh for the density of states): 13 min on 16 vCPUs (AMD EPYC).", "Together these used 5.3 vCPU-hours and 4 s of an H100."]}}